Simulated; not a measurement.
{"formula": "TaV2Au2", "space_group": "I4/mmm", "property": "electric field gradients and quadrupole couplings", "method": {"name": "r²SCAN", "program": "dft", "known_error": "These runs use the DFT code's usual PAW data, as the ground state did."}, "notes": ["The gradients are for atoms at rest. Vzz is the tensor's principal value of largest size. A coupling is the size of eQVzz/h, for the isotope's tabulated quadrupole moment Q (Stone, IAEA, INDC(NDS)-0833, 2021).", "Spin–orbit coupling is left out, which can move the gradients at and beside Ta and Au. In our tests it moved some heavy elements' by next to nothing, and Bi's in Bi₂Se₃ by over half.", "The gradients are those of the magnetic state, whose order, uneven filling of the orbitals or slight distortion can give a site a gradient or an asymmetry that the structure's symmetry forbids. Where it makes a site's atoms differ, the largest is given. An NQR line leaves out the hyperfine field of that order, which would split it.", "The remaining notes are on the crystal's structure and ground state.", "r²SCAN can give a metal moments that are too large, or that the real one lacks, and can choose the wrong order.", "r²SCAN's large moments on V made several metals' volumes over 5% too large in our tests."], "caution": "Some of these results are doubtful; see the notes after them.", "values": {"sites": {"Ta": {"Vzz_1e21_V_per_m2": 6.41, "asymmetry": 0.05, "isotope": "181Ta", "quadrupole_coupling_size_MHz": 491, "highest_NQR_line_MHz": 105}, "V": {"Vzz_1e21_V_per_m2": 0.8, "asymmetry": 0.16, "isotope": "51V", "quadrupole_coupling_size_MHz": 1.0, "highest_NQR_line_MHz": 0.214}, "Au": {"Vzz_1e21_V_per_m2": -11.0, "asymmetry": 0.06, "Vzz_axis": "along c (towards a neighbouring Ta)", "isotope": "197Au", "quadrupole_coupling_size_MHz": 145, "highest_NQR_line_MHz": 72.8}}}, "structure": {"cell": {"a": 3.274, "c": 15.145}, "sites": [["Ta", "2a", 0, 0, 0], ["V", "4e", 0, 0, 0.4028], ["Au", "4e", 0, 0, 0.1952]], "relaxed_in": "r²SCAN", "starting_structure": "a calculated one from the Open Quantum Materials Database"}, "ground_state": {"method": "r²SCAN", "program": "dft", "energy_above_hull_meV_per_atom": 24, "magnetic_order": "antiferromagnetic"}, "notes_on_the_results": {"notes": ["By Löwdin's projections in the DFT code, Au's d orbitals hold 9.64 electrons, and dxy + dx²−y² − (dxz + dyz)/2 − dz² is +0.04, with z along the axis of Vzz. These counts move charge from anions to cations, so they compare only between sites with like neighbours, and to about 0.03 electron. A positive imbalance makes Vzz more positive, but uneven p orbitals, which aren't counted, often outweigh it.", "The gradient at Au is less sure than the known error says. Those of linear gold(I) were 11 to 38% too small, and those of square-planar gold(III) up to 1.9 mm/s off, most of all where the measured one is near zero.", "At Ta and V, a coarser mesh of k-points may change the gradient by up to a quarter, or by 0.04 × 10²¹ V/m² where it is small."]}, "run_times": {"this_property": ["r²SCAN single point with electric field gradients (10 atoms, 2,496 k-points, spin-polarised): 68 s on 16 vCPUs (Intel Xeon).", "r²SCAN single point with electric field gradients on a coarser k-mesh as a check (10 atoms, 1,200 k-points, spin-polarised): 1.8 min on 16 vCPUs (Intel Xeon).", "r²SCAN single point (10 atoms, 576 k-points, spin-polarised): 34 s on 16 vCPUs (AMD EPYC).", "Together these used 56 vCPU-minutes."]}}